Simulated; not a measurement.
{"material": "amorphous SiO₂/largely crystalline HfO₂ with an oxide layer of 75% Pm and 25% Lu", "family": "dipole layers between amorphous silica and largely crystalline hafnia", "design": {"dopant": "Pm", "codopant": "Lu", "share": 25}, "added_cations_1e14_per_cm2": {"Lu": 1.81, "Pm": 5.44}, "method": "Learned potentials made this structure. NEP89 quenched the two films, and PET-MAD relaxed them, and then, with every mass set to 25 u, melted the middle of the stack at 5000 K, held it at 3200 K for 4.5 ps, cooled it to 1400 K in 9 ps and then to 100 K, and relaxed it. r²SCAN in our DFT code at 500 eV (PAW, Γ point, dipole correction) then relaxed it for up to 12 steps, towards 0.12 eV/Å. Atoms tagged 0 stayed where the potentials put them, and those tagged 2 moved as one body. The undoped stacks' and crystalline oxides' values were calculated beforehand in our DFT code, with the same PAW files. A threshold shift is the vacuum step of a blank, which is the same stack with a layer of HfO₂, less this stack's. The learned potential is poor for open 4f shells, so it melted La in place of Pm, and only the DFT relaxation tells the two apart. There Pm is trivalent, with its 4f electrons held in the core, so their levels are left out of the gap.", "check_against_measurements": "This method missed its check: for six elements, differences between mean shifts were 0.32 V off, where 0.25 was allowed and predicting no change gives 0.44. That supports a large change's direction, and not its size. The other quantities are unchecked. No measured shift was compared for Lu. No measured shift was compared for Pm.", "limits": "There is no silicon channel, gate metal or fixed charge, and the layer was put at the interface by hand. The potentials have no explicit long-range electrostatics. PET-MAD's energies favour large dipoles more than r²SCAN's do, so it probably exaggerates differences between layers. The slab's free faces can set its gap. The melt's height is fixed by an assumed volume for each oxide, which the added thickness mostly repeats.", "note": "This is one small glass. Its step scatters from glass to glass by 0.6 to 1.2 V, depending on the layer, so only the mean of many is a prediction. A state's shares are as our DFT code divides it among the atoms, and another division would give other shares.", "caution": "Some of these results are doubtful; see the notes after them.", "zero_of_the_shifts": "The blank only adds HfO₂ to HfO₂, which should shift nothing, yet its vacuum step lies 0.26 ± 0.05 V from that of the stack with no layer, for an unknown cause. So the zero of these shifts is unsure by about that much, and those from the blank were mostly more negative than the measured ones.", "threshold_shift_of_all_cells_V": {"mean": -0.465, "standard_error": 0.071, "cells": 128, "mean_from_the_stack_with_no_layer": -0.201}, "r2SCAN": {"vacuum_step_hafnia_less_silica_eV": -1.496, "slab_gap_eV": 4.064, "highest_filled_state_shares": {"O": 0.94, "Si": 0.01, "Hf": 0.04, "Pm": 0.01, "Lu": 0.0}, "lowest_empty_state_shares": {"O": 0.45, "Si": 0.0, "Hf": 0.53, "Pm": 0.02, "Lu": 0.0}, "threshold_shift_V": -0.41, "largest_force_left_eV_per_angstrom": 0.057, "dopants": {"Lu": {"effective_coordination_number": 5.28, "oxygen_bond_angstrom": 2.193, "share_of_its_oxygens_on_Si": 0.18, "share_of_its_oxygens_on_Hf": 0.73}, "Pm": {"effective_coordination_number": 5.36, "oxygen_bond_angstrom": 2.371, "share_of_its_oxygens_on_Si": 0.42, "share_of_its_oxygens_on_Hf": 0.54}}, "Si_O_Si_bridges": 43, "oxygens_on_one_Si": 10, "O_O_bonds": 0}, "structure_from_the_learned_potentials": {"cell_angstrom": [10.5, 10.5, 29.0], "elements": "O O O O O Si O Si O O O O Si O Si O Si O Si O O O O Si O Si Si Si O Si O O O Si O Si Si O Si Si O O Si O O Si O Si O O O O O O O Si Si O O O O Si O O O O O O Si O O Si O Hf O O O O Hf Hf O O Hf O O Hf O O Hf O Hf O O O O O Hf O Hf O O O O O O O Hf O O O Hf Hf Hf O O Hf O Hf Hf O O O Hf Hf Hf O O O O O O Hf Hf Hf O O Hf O O O O O O Hf O Pm O Lu O O Lu O Pm O O Pm O Pm O Pm O Pm O O", "tags": "00010111010101100110000000010110111000000010110111001100010111111011110112222121121122112121222212112222122121122112121222111122211211121111121211111111111111111111", "positions_angstrom": [[1.98, 3.914, 7.833], [7.871, 2.614, 7.951], [5.545, 5.747, 6.455], [4.745, 7.775, 10.034], [4.013, 0.08, 5.874], [0.1, 3.291, 13.826], [3.892, 5.31, 10.386], [3.822, 6.832, 10.973], [9.98, 6.447, 5.073], [0.602, 2.536, 12.472], [4.756, 4.007, 8.222], [6.206, 1.513, 14.316], [0.583, 4.335, 8.562], [6.832, 9.443, 9.979], [1.14, 5.958, 11.27], [0.914, 9.46, 8.812], [7.845, 2.907, 6.336], [3.955, 2.584, 10.246], [2.029, 0.051, 9.42], [8.814, 4.104, 5.814], [8.344, 1.584, 5.5], [6.611, 7.559, 8.132], [1.002, 4.284, 5.419], [5.262, 9.753, 6.491], [1.362, 9.98, 6.298], [8.335, 0.04, 6.022], [10.143, 5.045, 5.913], [1.41, 1.188, 12.084], [5.351, 8.254, 5.867], [9.155, 6.017, 12.924], [4.17, 9.532, 14.425], [2.798, 0.661, 8.126], [2.199, 7.222, 10.952], [7.171, 0.232, 10.933], [1.317, 3.526, 14.859], [9.176, 7.733, 5.711], [5.084, 4.227, 6.653], [10.095, 8.07, 7.008], [2.203, 3.553, 6.245], [0.196, 9.522, 7.364], [6.27, 3.27, 6.085], [4.989, 9.603, 8.078], [6.59, 3.082, 13.974], [9.394, 0.018, 7.278], [8.203, 1.244, 10.108], [4.672, 3.991, 9.838], [2.123, 1.965, 5.94], [4.092, 1.163, 11.035], [7.821, 10.218, 12.3], [8.666, 7.074, 14.048], [6.756, 10.362, 6.362], [8.835, 9.25, 5.094], [4.2, 7.023, 12.549], [3.114, 4.684, 16.457], [10.26, 2.956, 8.735], [2.582, 0.539, 6.527], [6.294, 7.138, 6.584], [3.388, 10.316, 10.347], [7.734, 7.048, 5.904], [9.619, 2.252, 14.607], [8.59, 3.798, 10.353], [7.452, 4.112, 11.453], [1.823, 5.057, 12.373], [9.792, 4.683, 13.606], [1.176, 0.973, 10.467], [10.331, 5.324, 7.516], [6.1, 4.077, 10.582], [0.803, 5.16, 9.916], [8.756, 2.572, 9.304], [7.579, 3.01, 12.642], [3.7, 4.014, 5.836], [5.784, 8.601, 9.095], [7.34, 9.192, 15.512], [1.835, 7.287, 22.399], [5.333, 0.604, 23.927], [0.085, 0.917, 22.101], [5.332, 3.411, 23.865], [5.507, 0.773, 17.039], [8.836, 2.037, 22.394], [2.269, 2.826, 16.56], [5.255, 6.332, 15.521], [1.833, 0.604, 23.922], [0.096, 6.318, 19.554], [10.297, 6.661, 11.932], [5.336, 8.664, 23.873], [5.336, 7.288, 22.404], [2.952, 10.083, 19.361], [5.28, 1.914, 20.252], [3.586, 9.953, 23.499], [8.888, 7.471, 20.32], [0.087, 9.955, 23.497], [2.772, 0.833, 16.687], [3.584, 0.918, 22.107], [8.835, 5.852, 23.924], [5.33, 5.85, 23.927], [7.089, 8.696, 21.922], [3.478, 4.129, 19.837], [0.085, 6.17, 22.105], [7.138, 10.036, 17.341], [5.543, 4.545, 19.596], [1.833, 5.851, 23.92], [3.584, 6.171, 22.104], [1.831, 3.411, 23.86], [7.084, 6.172, 22.112], [0.398, 2.95, 17.567], [3.578, 3.441, 21.91], [0.082, 4.7, 23.489], [7.329, 3.299, 17.96], [0.084, 8.691, 21.919], [8.849, 2.262, 20.289], [7.426, 3.76, 19.846], [3.581, 4.701, 23.491], [5.334, 2.037, 22.398], [3.509, 6.014, 18.734], [1.769, 7.388, 20.308], [7.086, 9.954, 23.503], [3.798, 2.616, 15.167], [1.834, 2.036, 22.391], [7.015, 8.294, 19.756], [1.838, 8.662, 23.868], [8.833, 3.413, 23.863], [0.08, 3.442, 21.906], [4.572, 0.823, 15.252], [2.336, 6.431, 16.998], [0.236, 2.916, 19.636], [9.191, 4.792, 19.589], [7.083, 3.445, 21.912], [7.085, 0.922, 22.113], [8.836, 8.663, 23.876], [2.843, 8.267, 17.603], [3.646, 2.889, 18.236], [7.083, 4.702, 23.496], [3.524, 8.102, 19.564], [4.373, 0.882, 18.868], [7.507, 7.962, 17.837], [8.84, 0.605, 23.924], [9.949, 9.725, 20.011], [2.025, 2.358, 20.312], [5.312, 7.381, 20.305], [0.318, 0.672, 19.08], [1.398, 4.725, 19.727], [3.593, 8.695, 21.917], [0.24, 9.228, 15.703], [8.836, 7.29, 22.404], [0.867, 10.451, 12.974], [5.521, 4.576, 16.998], [7.801, 5.59, 12.084], [1.406, 9.926, 17.556], [8.109, 10.019, 19.376], [8.548, 0.74, 16.701], [8.848, 2.769, 16.575], [5.576, 9.61, 18.938], [2.232, 8.583, 13.648], [0.425, 6.171, 17.551], [0.012, 8.502, 18.603], [6.053, 7.698, 14.081], [7.25, 3.696, 15.345], [3.385, 4.839, 13.962], [2.097, 6.856, 15.057], [9.033, 0.042, 14.202], [5.668, 0.893, 11.25], [9.37, 7.565, 16.303], [5.43, 4.061, 13.467], [3.07, 1.336, 12.337]]}, "structure_after_r2SCAN": {"cell_angstrom": [10.5, 10.5, 29.0], "elements": "O O O O O Si O Si O O O O Si O Si O Si O Si O O O O Si O Si Si Si O Si O O O Si O Si Si O Si Si O O Si O O Si O Si O O O O O O O Si Si O O O O Si O O O O O O Si O O Si O Hf O O O O Hf Hf O O Hf O O Hf O O Hf O Hf O O O O O Hf O Hf O O O O O O O Hf O O O Hf Hf Hf O O Hf O Hf Hf O O O Hf Hf Hf O O O O O O Hf Hf Hf O O Hf O O O O O O Hf O Pm O Lu O O Lu O Pm O O Pm O Pm O Pm O Pm O O", "tags": "00010111010101100110000000010110111000000010110111001100010111111011110112222121121122112121222212112222122121122112121222111122211211121111121211111111111111111111", "positions_angstrom": [[1.98, 3.914, 7.833], [7.871, 2.614, 7.951], [5.545, 5.747, 6.455], [4.743, 7.784, 9.997], [4.013, 0.08, 5.874], [0.111, 3.322, 13.613], [3.854, 5.312, 10.339], [3.831, 6.825, 10.914], [9.98, 6.447, 5.073], [0.605, 2.552, 12.275], [4.756, 4.007, 8.222], [6.016, 1.529, 13.995], [0.583, 4.335, 8.562], [6.864, 9.44, 9.953], [1.13, 6.003, 11.238], [0.914, 9.46, 8.812], [7.845, 2.907, 6.336], [3.955, 2.583, 10.256], [2.046, 0.03, 9.404], [8.814, 4.104, 5.814], [8.344, 1.584, 5.5], [6.611, 7.559, 8.132], [1.002, 4.284, 5.419], [5.262, 9.753, 6.491], [1.362, 9.98, 6.298], [8.335, 0.04, 6.022], [10.143, 5.045, 5.913], [1.423, 1.185, 12.022], [5.351, 8.254, 5.867], [9.113, 6.047, 12.822], [4.22, 9.484, 14.173], [2.798, 0.661, 8.126], [2.211, 7.277, 10.942], [7.209, 0.23, 10.91], [1.4, 3.56, 14.555], [9.176, 7.733, 5.711], [5.084, 4.227, 6.653], [10.095, 8.07, 7.008], [2.203, 3.553, 6.245], [0.196, 9.522, 7.364], [6.27, 3.27, 6.085], [4.989, 9.603, 8.078], [6.422, 3.092, 13.699], [9.394, 0.018, 7.278], [8.222, 1.26, 10.094], [4.654, 3.992, 9.82], [2.123, 1.965, 5.94], [4.121, 1.154, 11.018], [7.874, 10.211, 12.257], [8.572, 7.036, 13.98], [6.756, 10.362, 6.362], [8.835, 9.25, 5.094], [4.229, 7.035, 12.482], [2.943, 4.782, 16.292], [10.26, 2.956, 8.735], [2.582, 0.539, 6.527], [6.294, 7.138, 6.584], [3.394, 10.295, 10.354], [7.734, 7.048, 5.904], [9.663, 2.272, 14.416], [8.611, 3.855, 10.284], [7.438, 4.179, 11.335], [1.831, 5.105, 12.321], [9.755, 4.688, 13.45], [1.21, 0.978, 10.416], [10.331, 5.324, 7.516], [6.119, 4.138, 10.438], [0.81, 5.204, 9.886], [8.761, 2.585, 9.294], [7.538, 3.046, 12.489], [3.7, 4.014, 5.836], [5.803, 8.609, 9.085], [7.34, 9.218, 15.251], [1.737, 7.383, 22.086], [5.234, 0.7, 23.614], [-0.014, 1.014, 21.788], [5.233, 3.508, 23.552], [5.325, 0.751, 16.702], [8.737, 2.133, 22.081], [2.154, 2.901, 16.307], [5.188, 6.208, 15.297], [1.734, 0.701, 23.609], [-0.027, 6.41, 19.237], [10.28, 6.716, 11.874], [5.238, 8.761, 23.56], [5.237, 7.384, 22.091], [2.876, 10.201, 19.023], [5.266, 1.99, 19.969], [3.487, 10.049, 23.186], [8.789, 7.556, 20.018], [-0.012, 10.051, 23.184], [2.502, 0.905, 16.068], [3.486, 1.015, 21.794], [8.737, 5.948, 23.611], [5.232, 5.947, 23.614], [6.99, 8.792, 21.609], [3.343, 4.234, 19.522], [-0.014, 6.267, 21.792], [7.034, 10.111, 17.03], [5.395, 4.586, 19.22], [1.735, 5.947, 23.607], [3.486, 6.268, 21.791], [1.733, 3.508, 23.547], [6.986, 6.268, 21.799], [0.29, 3.072, 17.27], [3.48, 3.537, 21.597], [-0.016, 4.797, 23.176], [7.172, 3.244, 17.678], [-0.014, 8.788, 21.606], [8.742, 2.346, 19.983], [7.279, 3.821, 19.517], [3.482, 4.797, 23.178], [5.235, 2.133, 22.085], [3.346, 6.147, 18.503], [1.643, 7.502, 20.009], [6.988, 10.05, 23.19], [3.979, 2.861, 15.198], [1.735, 2.132, 22.078], [6.927, 8.379, 19.456], [1.739, 8.759, 23.555], [8.735, 3.509, 23.55], [-0.019, 3.538, 21.593], [4.401, 0.889, 14.926], [2.221, 6.553, 16.711], [0.115, 3.007, 19.33], [9.039, 4.879, 19.232], [6.984, 3.542, 21.599], [6.986, 1.018, 21.8], [8.738, 8.76, 23.563], [2.768, 8.383, 17.297], [3.534, 2.882, 17.977], [6.984, 4.798, 23.183], [3.414, 8.172, 19.262], [4.35, 0.938, 18.623], [7.412, 8.036, 17.548], [8.741, 0.702, 23.611], [9.862, 9.839, 19.696], [1.9, 2.464, 20.013], [5.216, 7.48, 19.999], [0.226, 0.767, 18.739], [1.261, 4.822, 19.408], [3.495, 8.791, 21.604], [0.061, 9.296, 15.502], [8.737, 7.387, 22.092], [0.89, 10.444, 12.906], [5.332, 4.342, 16.648], [7.772, 5.658, 11.958], [1.301, 10.009, 17.212], [8.036, 10.103, 19.041], [8.425, 0.826, 16.386], [8.733, 2.85, 16.292], [5.531, 9.718, 18.676], [2.349, 8.589, 13.316], [0.288, 6.292, 17.222], [-0.082, 8.599, 18.309], [6.002, 7.72, 13.999], [7.07, 3.675, 15.089], [3.394, 4.954, 13.885], [2.148, 6.968, 14.771], [9.098, 0.064, 14.101], [5.691, 0.874, 11.194], [9.222, 7.669, 16.119], [5.281, 4.045, 13.117], [3.096, 1.307, 12.35]]}, "notes_on_the_results": {"known_limit": "Where our DFT code holds a lanthanide's 4f shell in the core, it uses pslibrary's PAW files with an added f projector. That projector was set by agreement with VASP, so a repeat in VASP isn't wholly independent. "}, "run_times": ["melt and quench of 2 cells with the learned potential PET-MAD, 64 runs (164 atoms): 3,929 to 6,379 s each on 4 vCPUs (AMD EPYC).", "r²SCAN relaxation in our DFT code, 128 runs (164 atoms): 197 to 1,053 s each on 16 vCPUs (AMD EPYC, Intel Xeon).", "HSE06 single point in our DFT code, 4 runs (164 atoms): 778 to 956 s each on 16 vCPUs (AMD EPYC, Intel Xeon)."]}